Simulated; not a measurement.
{"formula": "CrW3O12", "space_group": "P1", "property": "refractive index and optical absorption", "method": {"name": "r²SCAN by independent particles, moved to HSE06's gap, without excitons, local fields, phonons or spin–orbit coupling", "program": "dft", "known_error": "In our tests on 54 crystals with direct gaps over 1.2 eV, it missed the refractive index measured below the gap by 3% on average, while Abbe numbers were about a quarter too high, and absorption near the edge was often only half the measured."}, "notes": ["If p, d or f levels of W form a band edge, spin–orbit coupling mixes them, which can brighten a weak or forbidden transition, though not one that parity forbids, and can shrink the spread between polarisations.", "The chromate ion also absorbs light below this gap, by an excitation within the ion, so the gap is no edge of absorption. The onsets and the Abbe number are then too high, and the index too low.", "The onsets share the error of HSE06's gap. We have no test on chromates, and in our tests on 35 oxides of other early transition metals with wide gaps, HSE06 lay 1.0 eV above the measured edge of absorption on average.", "The remaining notes are on the crystal's structure and ground state.", "The gap in r²SCAN is typically 20 to 30% too narrow, by our tests."], "values": {"refractive_index_at_long_wavelengths": 2.38, "electronic_permittivity": 5.67, "refractive_index_at_589_nm": 2.53, "refractive_index_at_589_nm_by_polarisation": {"at 15° from b": 2.4, "at 22° from c": 2.57, "at 15° from a": 2.61}, "birefringence_at_long_wavelengths": 0.172, "birefringence_at_589_nm": 0.207, "abbe_number": 11, "onset_of_direct_absorption_at_1_per_μm_eV": 3.11, "onset_above_band_gap_eV": 0.12, "onset_of_direct_absorption_at_10_per_μm_eV": 3.4, "direct_absorption_at_589_nm_per_μm": 0, "efficiency_of_an_ideal_solar_cell_0.5_μm_thick_by_direct_absorption_percent": 3.5}, "structure": {"cell": {"a": 5.226, "b": 5.381, "c": 7.284, "alpha": 88.44, "beta": 89.94, "gamma": 90.11}, "sites": [["Cr", "1a", 0, 0, 0], ["W", "1a", 0.0127, 0.1208, 0.4999], ["W", "1a", 0.4882, 0.5011, 0.03], ["W", "1a", 0.4954, 0.623, 0.5312], ["O", "1a", 0.0766, 0.0767, 0.2668], ["O", "1a", 0.2016, 0.3456, 0.9892], ["O", "1a", 0.2163, 0.8072, 0.5711], ["O", "1a", 0.2714, 0.8592, 0.9802], ["O", "1a", 0.2862, 0.3048, 0.5644], ["O", "1a", 0.4299, 0.5905, 0.2765], ["O", "1a", 0.5778, 0.5771, 0.7829], ["O", "1a", 0.7022, 0.2602, 0.0708], ["O", "1a", 0.7228, 0.8685, 0.4945], ["O", "1a", 0.783, 0.3665, 0.4892], ["O", "1a", 0.8049, 0.7802, 0.064], ["O", "1a", 0.9179, 0.0669, 0.7876]], "relaxed_in": "r²SCAN", "starting_structure": "a calculated one from the Alexandria database"}, "ground_state": {"method": "r²SCAN", "program": "dft", "energy_above_hull_meV_per_atom": 60, "magnetic_order": "none"}, "notes_on_the_results": {"notes": ["Every transition is moved up by 0.97 eV, which makes the least direct gap 3.01 eV, as in HSE06. That is also its band gap, to within 0.02 eV.", "The transition across r²SCAN's least direct gap, at Γ, is weak: its Kane energy 2|p|²/m is 0.03 eV, as a mean over polarisations. The first transition at that point whose mean Kane energy is 1 eV or more lies 1.15 eV higher.", "Some polarisation reaches 1 per μm at 3.07 eV, and at 3.16 eV all of them do, a spread of 0.09 eV. The first polarisation lies at 39° from b and the last at 36° from c, 89° apart.", "Up to 10 eV, the mean ε₂, smoothed by 0.1 eV, has peaks of 6.6 at 4.2 eV and 8.2 at 5.6 eV.", "Sunlight (AM1.5G) offers 1.9 mA/cm² above the band gap of 3.00 eV, of which a film 500 nm thick on a mirror, with no reflection at its front, absorbs 1.4. With only the radiative loss of a perfect absorber with that gap, a film's efficiency would be 3.5%."]}, "run_times": {"this_property": ["HSE06 single point with band energies (16 atoms, 48 k-points, bands at 8 k-points): 32 s on 16 vCPUs (AMD EPYC).", "r²SCAN single point with independent-particle optics (16 atoms, 90 k-points, 45-point k-mesh for the optics, 130 bands, k·p interpolation between the k-points): 94 s on 4 vCPUs (AMD EPYC).", "r²SCAN single point with independent-particle optics (16 atoms, 90 k-points, 1 k-point for the optics, 43 empty bands): 63 s on 4 vCPUs (AMD EPYC).", "Together these used 19 vCPU-minutes."]}}